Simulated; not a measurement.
{"material": "amorphous SiO₂/largely crystalline HfO₂ with an oxide layer of Gd", "family": "dipole layers between amorphous silica and largely crystalline hafnia", "design": {"dopant": "Gd", "codopant": null, "share": 50}, "added_cations_1e14_per_cm2": {"Gd": 7.26}, "method": "Learned potentials made this structure. NEP89 quenched the two films, and PET-MAD relaxed them, and then, with every mass set to 25 u, melted the middle of the stack at 5000 K, held it at 3200 K for 4.5 ps, cooled it to 1400 K in 9 ps and then to 100 K, and relaxed it. r²SCAN in VASP at 420 eV (PAW, Γ point, dipole correction) then relaxed it for up to 12 steps, towards 0.12 eV/Å. Atoms tagged 0 stayed where the potentials put them, and those tagged 2 moved as one body. A threshold shift is the vacuum step of a blank, which is the same stack with a layer of HfO₂, less this stack's. The learned potential is poor for open 4f shells, so it melted Y in place of Gd, and only the DFT relaxation tells the two apart. There Gd is trivalent, with its 4f electrons held in the core, so their levels are left out of the gap. Our DFT code has no PAW file of Eu, Gd or Yb with 4f in the core, so VASP calculated these cells. The undoped ones are our DFT code's.", "check_against_measurements": "This method missed its check: for six elements, differences between mean shifts were 0.32 V off, where 0.25 was allowed and predicting no change gives 0.44. That supports a large change's direction, and not its size. The other quantities are unchecked. Measured with Gd alone, in other stacks: about −0.35 V from a cap of unknown dose, though +0.11 V without the gate's silicon overlayer (Caraveo-Frescas et al., Applied Physics Letters, 2012).", "limits": "There is no silicon channel, gate metal or fixed charge, and the layer was put at the interface by hand. The potentials have no explicit long-range electrostatics. PET-MAD's energies favour large dipoles more than r²SCAN's do, so it probably exaggerates differences between layers. The slab's free faces can set its gap. The melt's height is fixed by an assumed volume for each oxide, which the added thickness mostly repeats.", "note": "This is one small glass. Its step scatters from glass to glass by 0.6 to 1.2 V, depending on the layer, so only the mean of many is a prediction. A state's shares are of its weight inside VASP's PAW spheres, and another division would give other shares.", "zero_of_the_shifts": "The blank only adds HfO₂ to HfO₂, which should shift nothing, yet its vacuum step lies 0.26 ± 0.05 V from that of the stack with no layer, for an unknown cause. So the zero of these shifts is unsure by about that much, and those from the blank were mostly more negative than the measured ones.", "threshold_shift_of_all_cells_V": {"mean": -0.396, "standard_error": 0.07, "cells": 127, "mean_from_the_stack_with_no_layer": -0.132}, "r2SCAN": {"vacuum_step_hafnia_less_silica_eV": 0.034, "slab_gap_eV": 3.88, "highest_filled_state_shares": {"Si": 0.0, "O": 0.95, "Hf": 0.05, "Gd": 0.0}, "lowest_empty_state_shares": {"Si": 0.13, "O": 0.34, "Hf": 0.02, "Gd": 0.51}, "threshold_shift_V": -1.301, "largest_force_left_eV_per_angstrom": 0.129, "dopants": {"Gd": {"effective_coordination_number": 5.13, "oxygen_bond_angstrom": 2.264, "share_of_its_oxygens_on_Si": 0.38, "share_of_its_oxygens_on_Hf": 0.66}}, "Si_O_Si_bridges": 42, "oxygens_on_one_Si": 12, "O_O_bonds": 0}, "structure_from_the_learned_potentials": {"cell_angstrom": [10.5, 10.5, 29.0], "elements": "Si O Si O O O O O O Si O O Si O O O Si O O O Si O O O Si O O O O O Si O Si Si Si Si Si Si O O O O O Si Si O O O Si O O Si O Si Si O O Si O Si O O O O Si O O O O O Si O O O O Hf O O O O Hf O O Hf O Hf Hf O O O O O Hf O Hf O Hf O Hf Hf Hf O Hf O Hf O Hf O Hf O O Hf O O Hf O Hf O O O O O O Hf Hf Hf Hf O O O O Hf O O O O O O O O O Hf O O O O O O Gd O O O Gd O Gd Gd O Gd Gd O O O Gd Gd", "tags": "11010110011110111000000011111010111100011100100100101001100110111001000112222112122212121111211211121212221122211211221112111221122222221111221211111111111111111111", "positions_angstrom": [[9.369, 0.962, 15.128], [8.762, 2.334, 14.324], [9.562, 9.841, 6.504], [10.084, 6.648, 11.056], [8.583, 8.67, 5.896], [0.198, 1.406, 15.981], [3.159, 2.341, 11.468], [3.155, 3.699, 8.06], [9.185, 4.072, 5.8], [3.541, 5.443, 11.559], [2.368, 0.101, 10.089], [2.898, 0.155, 12.723], [7.719, 8.292, 9.698], [2.905, 9.26, 7.792], [4.08, 8.624, 10.06], [6.343, 3.286, 10.254], [2.674, 9.128, 9.385], [1.441, 1.63, 7.495], [7.373, 2.01, 5.979], [2.531, 6.176, 7.51], [7.741, 3.559, 6.431], [5.068, 5.57, 7.789], [2.299, 7.861, 5.569], [6.284, 1.317, 8.251], [3.28, 0.762, 11.26], [1.271, 3.043, 9.782], [9.267, 8.826, 9.754], [5.027, 4.797, 11.88], [4.835, 0.468, 10.972], [8.574, 0.166, 7.521], [5.189, 9.38, 10.992], [7.752, 3.458, 8.086], [3.724, 9.492, 13.555], [7.239, 2.359, 9.231], [6.473, 4.077, 11.649], [7.337, 3.095, 14.406], [7.122, 0.737, 6.994], [2.515, 6.272, 5.892], [0.587, 4.054, 7.515], [0.17, 9.176, 11.841], [6.514, 3.054, 12.954], [3.496, 5.638, 9.932], [2.121, 0.061, 5.591], [1.067, 1.28, 5.926], [8.618, 6.385, 11.841], [4.037, 5.784, 5.415], [10.129, 0.573, 5.592], [1.417, 8.161, 9.739], [3.575, 5.255, 8.344], [0.416, 9.106, 7.016], [7.878, 4.906, 11.862], [7.108, 8.424, 6.595], [0.584, 2.293, 12.138], [5.492, 5.781, 6.229], [1.964, 9.177, 6.466], [6.677, 9.334, 10.395], [4.916, 8.938, 12.555], [1.657, 3.068, 8.231], [7.347, 8.009, 8.155], [1.69, 3.098, 11.335], [7.59, 7.07, 10.749], [6.373, 9.893, 6.436], [3.338, 6.579, 12.666], [2.198, 4.523, 11.896], [0.033, 8.158, 10.592], [0.985, 2.749, 5.217], [1.237, 5.369, 5.344], [8.334, 1.624, 10.176], [6.233, 7.219, 5.963], [6.572, 4.59, 5.903], [0.334, 4.105, 5.914], [8.886, 6.969, 13.323], [9.76, 6.544, 17.891], [2.249, 8.131, 21.962], [0.486, 3.198, 23.778], [3.998, 7.017, 22.249], [5.743, 5.611, 21.763], [9.152, 9.071, 18.146], [3.677, 2.019, 16.179], [7.502, 0.391, 23.714], [5.735, 0.09, 19.672], [3.994, 3.202, 23.776], [0.492, 0.389, 23.72], [3.991, 1.766, 22.251], [9.802, 0.016, 13.858], [0.498, 7.014, 22.256], [9.343, 5.441, 19.597], [7.489, 3.2, 23.773], [0.494, 1.416, 20.109], [7.632, 6.798, 19.953], [9.007, 1.46, 18.268], [3.982, 1.511, 20.006], [9.24, 4.35, 23.351], [5.715, 4.002, 17.86], [5.666, 5.275, 19.703], [2.236, 0.354, 21.766], [9.245, 0.037, 19.648], [2.497, 9.321, 17.85], [7.465, 2.788, 18.505], [2.24, 4.349, 23.351], [2.281, 0.08, 19.679], [5.741, 2.882, 21.956], [0.559, 8.154, 18.037], [3.99, 5.641, 23.717], [0.488, 1.764, 22.249], [4.004, 8.45, 23.777], [7.473, 7.993, 18.293], [0.586, 9.449, 19.629], [5.743, 4.351, 23.345], [7.497, 8.45, 23.775], [5.748, 8.134, 21.954], [3.958, 7.896, 18.327], [0.413, 4.216, 19.756], [9.241, 5.61, 21.77], [2.161, 5.34, 19.605], [2.289, 3.973, 17.981], [9.251, 9.602, 23.346], [9.251, 8.132, 21.962], [3.988, 4.187, 19.801], [4.054, 7.179, 16.155], [7.412, 9.506, 19.858], [0.502, 8.447, 23.783], [0.466, 6.734, 20.142], [3.86, 2.739, 18.227], [2.859, 6.483, 14.675], [7.493, 1.766, 22.245], [5.75, 9.599, 23.346], [7.366, 1.56, 20.161], [0.547, 8.919, 16.14], [5.745, 0.357, 21.763], [7.489, 5.643, 23.723], [7.497, 7.017, 22.25], [3.994, 0.391, 23.719], [2.239, 2.878, 21.965], [9.246, 0.357, 21.759], [2.234, 5.606, 21.767], [2.202, 6.796, 18.181], [7.49, 4.252, 19.862], [3.967, 6.727, 20.091], [4.046, 9.409, 19.813], [0.492, 5.639, 23.728], [2.249, 9.6, 23.351], [5.784, 9.212, 17.841], [9.24, 2.884, 21.957], [7.556, 6.966, 16.466], [2.212, 1.329, 18.099], [4.056, 4.793, 14.849], [4.316, 10.277, 14.836], [0.111, 8.369, 14.019], [6.203, 2.31, 15.259], [7.473, 4.577, 15.023], [2.522, 8.552, 14.122], [2.09, 0.163, 16.181], [0.886, 6.324, 14.948], [4.257, 2.762, 14.314], [9.223, 5.672, 15.949], [8.985, 4.068, 17.684], [6.018, 0.278, 16.202], [5.74, 5.658, 16.234], [5.825, 1.426, 18.076], [5.656, 6.648, 18.231], [8.093, 0.286, 15.839], [9.672, 0.78, 11.719], [0.389, 2.666, 18.178]]}, "structure_after_r2SCAN": {"cell_angstrom": [10.5, 10.5, 29.0], "elements": "Si O Si O O O O O O Si O O Si O O O Si O O O Si O O O Si O O O O O Si O Si Si Si Si Si Si O O O O O Si Si O O O Si O O Si O Si Si O O Si O Si O O O O Si O O O O O Si O O O O Hf O O O O Hf O O Hf O Hf Hf O O O O O Hf O Hf O Hf O Hf Hf Hf O Hf O Hf O Hf O Hf O O Hf O O Hf O Hf O O O O O O Hf Hf Hf Hf O O O O Hf O O O O O O O O O Hf O O O O O O Gd O O O Gd O Gd Gd O Gd Gd O O O Gd Gd", "tags": "11010110011110111000000011111010111100011100100100101001100110111001000112222112122212121111211211121212221122211211221112111221122222221111221211111111111111111111", "positions_angstrom": [[9.155, 0.849, 14.828], [8.535, 2.257, 14.143], [9.562, 9.841, 6.504], [10.034, 6.524, 10.999], [8.583, 8.67, 5.896], [-0.046, 1.278, 15.706], [3.155, 2.285, 11.328], [3.155, 3.699, 8.06], [9.185, 4.072, 5.8], [3.522, 5.445, 11.515], [2.281, -0.008, 10.066], [2.873, 0.16, 12.657], [7.691, 8.22, 9.7], [2.905, 9.26, 7.792], [4.044, 8.524, 10.019], [6.174, 3.28, 10.106], [2.634, 9.026, 9.364], [1.441, 1.63, 7.495], [7.373, 2.01, 5.979], [2.531, 6.176, 7.51], [7.741, 3.559, 6.431], [5.068, 5.57, 7.789], [2.299, 7.861, 5.569], [6.284, 1.317, 8.251], [3.246, 0.699, 11.17], [1.221, 3.033, 9.766], [9.241, 8.734, 9.734], [5.037, 4.889, 11.791], [4.787, 0.375, 10.857], [8.574, 0.166, 7.521], [5.14, 9.29, 10.962], [7.752, 3.458, 8.086], [3.533, 9.357, 13.456], [7.184, 2.372, 9.204], [6.377, 4.013, 11.519], [7.073, 2.94, 14.196], [7.122, 0.737, 6.994], [2.515, 6.272, 5.892], [0.587, 4.054, 7.515], [0.227, 9.052, 11.72], [6.324, 2.903, 12.718], [3.433, 5.629, 9.901], [2.121, 0.061, 5.591], [1.067, 1.28, 5.926], [8.539, 6.211, 11.724], [4.037, 5.784, 5.415], [10.129, 0.573, 5.592], [1.386, 8.019, 9.624], [3.575, 5.255, 8.344], [0.416, 9.106, 7.016], [7.849, 4.722, 11.686], [7.108, 8.424, 6.595], [0.625, 2.241, 12.135], [5.492, 5.781, 6.229], [1.964, 9.177, 6.466], [6.655, 9.232, 10.438], [4.811, 8.88, 12.515], [1.657, 3.068, 8.231], [7.347, 8.009, 8.155], [1.689, 3.063, 11.307], [7.542, 6.922, 10.633], [6.373, 9.893, 6.436], [3.23, 6.633, 12.523], [2.239, 4.453, 11.898], [0.023, 8.018, 10.516], [0.985, 2.749, 5.217], [1.237, 5.369, 5.344], [8.274, 1.659, 10.143], [6.233, 7.219, 5.963], [6.572, 4.59, 5.903], [0.334, 4.105, 5.914], [8.691, 6.765, 13.222], [9.315, 6.446, 17.605], [1.887, 7.97, 21.59], [0.124, 3.037, 23.405], [3.636, 6.856, 21.877], [5.382, 5.45, 21.391], [8.816, 8.937, 17.85], [3.32, 1.954, 15.877], [7.14, 0.23, 23.342], [5.391, -0.079, 19.339], [3.632, 3.041, 23.403], [0.13, 0.228, 23.348], [3.63, 1.606, 21.878], [9.665, -0.019, 13.533], [0.136, 6.854, 21.883], [8.97, 5.265, 19.258], [7.128, 3.04, 23.401], [0.117, 1.273, 19.734], [7.29, 6.626, 19.646], [8.605, 1.299, 17.869], [3.643, 1.346, 19.67], [8.878, 4.189, 22.978], [5.362, 3.837, 17.55], [5.31, 5.095, 19.373], [1.874, 0.193, 21.393], [8.884, -0.088, 19.294], [2.146, 9.141, 17.602], [7.103, 2.643, 18.172], [1.878, 4.188, 22.978], [1.95, -0.082, 19.349], [5.38, 2.721, 21.583], [0.212, 7.981, 17.828], [3.628, 5.48, 23.344], [0.126, 1.603, 21.876], [3.642, 8.289, 23.405], [7.168, 7.823, 18.017], [0.234, 9.324, 19.337], [5.381, 4.19, 22.972], [7.136, 8.289, 23.403], [5.386, 7.973, 21.582], [3.631, 7.744, 18.037], [0.069, 4.095, 19.397], [8.879, 5.449, 21.397], [1.82, 5.178, 19.253], [1.973, 3.834, 17.641], [8.889, 9.442, 22.974], [8.89, 7.971, 21.59], [3.633, 4.022, 19.471], [3.744, 7.087, 15.905], [7.074, 9.349, 19.526], [0.141, 8.286, 23.41], [0.108, 6.608, 19.762], [3.523, 2.585, 17.914], [2.582, 6.373, 14.471], [7.131, 1.605, 21.872], [5.389, 9.438, 22.973], [7.028, 1.396, 19.801], [0.215, 8.772, 15.927], [5.383, 0.197, 21.391], [7.127, 5.482, 23.35], [7.136, 6.856, 21.877], [3.633, 0.23, 23.346], [1.877, 2.717, 21.593], [8.884, 0.196, 21.387], [1.872, 5.445, 21.395], [1.863, 6.631, 17.839], [7.127, 4.089, 19.535], [3.608, 6.554, 19.74], [3.711, 9.253, 19.505], [0.13, 5.478, 23.355], [1.887, 9.439, 22.978], [5.457, 9.026, 17.579], [8.878, 2.724, 21.585], [7.204, 6.912, 16.121], [1.913, 1.174, 17.786], [3.731, 4.693, 14.564], [4.052, 10.044, 14.802], [-0.141, 8.256, 13.855], [5.936, 2.131, 15.014], [7.155, 4.448, 14.744], [2.25, 8.475, 13.913], [1.834, -0.009, 15.894], [0.634, 6.197, 14.69], [3.953, 2.63, 14.035], [8.91, 5.597, 15.613], [8.605, 3.945, 17.383], [5.864, 0.032, 15.944], [5.446, 5.533, 15.936], [5.481, 1.262, 17.748], [5.342, 6.492, 17.943], [7.915, 0.033, 15.415], [9.77, 0.688, 11.467], [0.048, 2.518, 17.814]]}, "run_times": ["melt and quench of 2 cells with the learned potential PET-MAD, 64 runs (164 atoms): 2,354 to 4,982 s each on 4 vCPUs (AMD EPYC, Intel Xeon).", "r²SCAN relaxation in VASP, 128 runs (164 atoms): 1,077 to 14,718 s each on 16 vCPUs (AMD EPYC, Intel Xeon).", "HSE06 single point in VASP, 4 runs (164 atoms): 1,086 to 1,858 s each on 16 vCPUs (AMD EPYC)."]}